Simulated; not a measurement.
{"material": "amorphous SiO₂/largely crystalline HfO₂ with an oxide layer of 50% V and 50% Zr", "family": "dipole layers between amorphous silica and largely crystalline hafnia", "design": {"dopant": "V", "codopant": "Zr", "share": 50}, "added_cations_1e14_per_cm2": {"V": 3.63, "Zr": 3.63}, "method": "Learned potentials made this structure. NEP89 quenched the two films, and PET-MAD relaxed them, and then, with every mass set to 25 u, melted the middle of the stack at 5000 K, held it at 3200 K for 4.5 ps, cooled it to 1400 K in 9 ps and then to 100 K, and relaxed it. r²SCAN at 500 eV (PAW, Γ point, dipole correction) then relaxed it for up to 12 steps, towards 0.12 eV/Å. Atoms tagged 0 stayed where the potentials put them, and those tagged 2 moved as one body. The undoped stacks' and crystalline oxides' values were calculated beforehand in the DFT code, with the same PAW files. A threshold shift is the vacuum step of a blank, which is the same stack with a layer of HfO₂, less this stack's.", "check_against_measurements": "This method missed its check: for six elements, differences between mean shifts were 0.32 V off, where 0.25 was allowed and predicting no change gives 0.44. That supports a large change's direction, and not its size. The other quantities are unchecked. No measured shift was compared for V. No measured shift was compared for Zr.", "limits": "There is no silicon channel, gate metal or fixed charge, and the layer was put at the interface by hand. The potentials have no explicit long-range electrostatics. PET-MAD's energies favour large dipoles more than r²SCAN's do, so it probably exaggerates differences between layers. The slab's free faces can set its gap. The melt's height is fixed by an assumed volume for each oxide, which the added thickness mostly repeats.", "note": "This is one small glass. Its step scatters from glass to glass by 0.6 to 1.2 V, depending on the layer, so only the mean of many is a prediction. A state's shares are as the DFT code divides it among the atoms, and another division would give other shares.", "zero_of_the_shifts": "The blank only adds HfO₂ to HfO₂, which should shift nothing, yet its vacuum step lies 0.26 ± 0.05 V from that of the stack with no layer, for an unknown cause. So the zero of these shifts is unsure by about that much, and those from the blank were mostly more negative than the measured ones. This layer's mean shift is negative from the blank and positive from the stack with no layer, so the calculation doesn't show which way it moves a threshold.", "threshold_shift_of_all_cells_V": {"mean": -0.211, "standard_error": 0.069, "cells": 127, "mean_from_the_stack_with_no_layer": 0.052}, "r2SCAN": {"vacuum_step_hafnia_less_silica_eV": -1.8, "slab_gap_eV": 2.792, "highest_filled_state_shares": {"Si": 0.0, "O": 0.95, "Hf": 0.03, "V": 0.01, "Zr": 0.0}, "lowest_empty_state_shares": {"Si": 0.0, "O": 0.28, "Hf": 0.05, "V": 0.66, "Zr": 0.02}, "threshold_shift_V": 0.256, "largest_force_left_eV_per_angstrom": 0.077, "dopants": {"V": {"effective_coordination_number": 3.81, "oxygen_bond_angstrom": 1.713, "share_of_its_oxygens_on_Si": 0.06, "share_of_its_oxygens_on_Hf": 0.56}, "Zr": {"effective_coordination_number": 4.92, "oxygen_bond_angstrom": 2.053, "share_of_its_oxygens_on_Si": 0.11, "share_of_its_oxygens_on_Hf": 0.5}}, "Si_O_Si_bridges": 46, "oxygens_on_one_Si": 4, "O_O_bonds": 0}, "structure_from_the_learned_potentials": {"cell_angstrom": [10.5, 10.5, 30.0], "elements": "Si O Si Si Si O O O O Si O O Si O O O O O Si O O Si O O Si Si O Si O Si O O O O Si O O Si O Si O O O Si Si O Si Si Si O Si O O O Si O O O O O O O O Si O O O O O Si O O Hf O Hf O O O O O O Hf O O O Hf Hf O Hf O O Hf Hf Hf O O Hf O Hf O O Hf Hf Hf O Hf O O O Hf O O Hf Hf Hf O O O O O O Hf O O Hf O O O O O O O O O O Hf O O Hf Hf O O O O V O Zr Zr O O Zr O O O V O O O V Zr O O O O O V O O O O", "tags": "00001001110001000001110011011001110110111000011011000011100110111100100022121212221221212222211121112112212222112212212112211122222111111211111111111111111111111111111111", "positions_angstrom": [[8.664, 9.329, 6.488], [10.185, 8.838, 6.427], [7.684, 6.596, 6.341], [7.259, 2.282, 8.767], [8.048, 7.004, 11.639], [2.057, 10.131, 6.409], [5.978, 1.662, 7.973], [4.067, 6.564, 12.706], [6.411, 7.012, 11.646], [2.781, 2.409, 9.366], [9.453, 3.037, 5.494], [3.985, 9.291, 7.884], [4.941, 5.082, 6.514], [0.198, 8.801, 10.922], [10.035, 4.465, 7.743], [1.264, 8.725, 8.473], [8.048, 9.364, 8.008], [1.68, 3.224, 8.541], [7.469, 8.053, 8.808], [7.008, 1.576, 13.372], [3.969, 7.314, 10.156], [1.899, 10.376, 13.575], [6.226, 5.941, 5.998], [8.746, 0.332, 5.878], [5.255, 4.291, 9.395], [4.879, 6.549, 11.323], [8.416, 2.32, 7.652], [9.274, 1.251, 10.516], [4.227, 3.074, 9.387], [5.539, 1.998, 6.428], [4.389, 0.881, 6.157], [8.872, 5.537, 11.644], [8.77, 8.192, 12.622], [7.778, 1.237, 9.89], [3.386, 0.126, 7.199], [2.259, 2.507, 10.923], [0.426, 5.001, 10.148], [2.026, 5.938, 6.362], [10.421, 0.519, 9.557], [3.646, 10.281, 11.342], [6.784, 3.719, 9.332], [6.88, 1.986, 5.505], [7.811, 8.13, 5.74], [4.512, 8.522, 9.186], [0.859, 4.606, 8.658], [9.471, 2.868, 10.752], [1.88, 2.916, 12.475], [1.22, 8.806, 6.851], [9.987, 4.338, 11.297], [5.048, 5.039, 10.786], [9.922, 4.499, 6.114], [8.8, 5.603, 5.719], [1.813, 5.718, 7.963], [5.887, 7.891, 8.667], [9.886, 9.346, 12.224], [0.495, 3.841, 12.493], [5.968, 9.558, 13.235], [4.932, 5.23, 8.118], [3.539, 5.602, 5.896], [2.277, 10.285, 10.446], [4.946, 0.893, 14.953], [0.9, 5.006, 5.598], [4.753, 9.65, 10.353], [0.913, 9.7, 9.775], [8.207, 7.84, 10.218], [9.261, 0.327, 11.868], [4.967, 3.49, 6.204], [1.839, 7.519, 6.109], [1.687, 1.448, 13.188], [8.409, 1.913, 6.081], [7.998, 6.759, 7.956], [3.024, 1.074, 8.442], [6.19, 5.173, 22.98], [7.302, 3.423, 22.689], [7.841, 7.548, 18.208], [10.023, 10.42, 22.492], [8.113, 10.029, 14.824], [7.632, 1.674, 24.503], [9.076, 3.536, 19.567], [4.823, 1.67, 24.455], [10.022, 3.416, 22.488], [3.526, 10.42, 24.078], [3.096, 8.788, 17.349], [2.054, 10.419, 22.686], [7.303, 10.425, 22.69], [10.015, 10.291, 20.255], [0.938, 1.67, 22.969], [3.463, 6.696, 18.941], [0.94, 8.67, 22.971], [2.381, 8.671, 24.501], [2.381, 1.673, 24.494], [8.778, 3.42, 24.076], [0.94, 5.169, 22.97], [0.448, 3.39, 20.112], [2.701, 3.658, 19.832], [0.935, 2.783, 18.214], [6.191, 8.674, 22.978], [7.994, 7.51, 16.245], [10.029, 6.916, 20.395], [5.766, 5.191, 20.711], [4.774, 10.423, 22.495], [2.027, 8.285, 19.053], [7.426, 4.451, 19.19], [8.777, 10.422, 24.078], [7.634, 5.171, 24.506], [0.988, 10.402, 16.63], [10.075, 1.671, 24.448], [4.824, 5.172, 24.454], [2.052, 6.92, 22.688], [6.187, 1.673, 22.979], [8.954, 8.608, 19.702], [3.519, 8.839, 20.344], [3.526, 6.919, 24.08], [3.524, 3.42, 24.078], [4.794, 10.459, 20.358], [10.021, 6.919, 22.488], [4.824, 8.67, 24.451], [2.703, 0.924, 17.295], [2.381, 5.17, 24.5], [8.322, 0.759, 19.534], [6.024, 8.742, 20.819], [8.78, 6.921, 24.079], [7.634, 8.677, 24.505], [0.592, 1.526, 20.829], [4.635, 3.211, 20.369], [0.638, 5.24, 20.893], [4.773, 6.921, 22.495], [10.076, 5.168, 24.445], [4.773, 3.42, 22.496], [2.053, 3.422, 22.683], [10.076, 8.666, 24.447], [4.786, 5.85, 15.491], [1.494, 6.787, 13.963], [3.42, 3.473, 17.259], [0.741, 9.996, 18.63], [7.07, 8.401, 14.66], [2.418, 6.299, 16.229], [7.302, 6.924, 22.695], [4.231, 10.332, 16.466], [4.9, 7.124, 20.322], [0.774, 8.637, 20.849], [8.235, 6.233, 19.819], [5.479, 0.094, 18.292], [7.648, 5.347, 17.452], [0.934, 6.914, 15.552], [0.5, 8.481, 16.115], [8.424, 1.509, 15.117], [3.26, 5.61, 14.19], [2.411, 10.217, 15.114], [7.467, 6.505, 13.981], [4.326, 7.048, 16.995], [5.862, 3.302, 18.871], [0.459, 9.624, 13.416], [5.864, 1.618, 20.937], [5.606, 0.691, 13.335], [0.589, 6.98, 18.744], [5.315, 8.627, 15.921], [3.634, 1.454, 19.671], [7.27, 0.513, 18.192], [8.2, 5.398, 15.446], [10.252, 1.121, 15.819], [7.811, 9.582, 17.615], [4.473, 1.069, 11.971], [2.909, 3.828, 13.341], [5.885, 7.295, 18.47], [2.637, 2.537, 18.276], [10.166, 5.793, 15.68], [8.317, 3.516, 14.917], [3.051, 9.615, 12.712], [7.51, 1.631, 16.94]]}, "structure_after_r2SCAN": {"cell_angstrom": [10.5, 10.5, 30.0], "elements": "Si O Si Si Si O O O O Si O O Si O O O O O Si O O Si O O Si Si O Si O Si O O O O Si O O Si O Si O O O Si Si O Si Si Si O Si O O O Si O O O O O O O O Si O O O O O Si O O Hf O Hf O O O O O O Hf O O O Hf Hf O Hf O O Hf Hf Hf O O Hf O Hf O O Hf Hf Hf O Hf O O O Hf O O Hf Hf Hf O O O O O O Hf O O Hf O O O O O O O O O O Hf O O Hf Hf O O O O V O Zr Zr O O Zr O O O V O O O V Zr O O O O O V O O O O", "tags": "00001001110001000001110011011001110110111000011011000011100110111100100022121212221221212222211121112112212222112212212112211122222111111211111111111111111111111111111111", "positions_angstrom": [[8.664, 9.329, 6.488], [10.185, 8.838, 6.427], [7.684, 6.596, 6.341], [7.259, 2.282, 8.767], [7.946, 6.938, 11.678], [2.057, 10.131, 6.409], [5.978, 1.662, 7.973], [3.949, 6.523, 12.642], [6.303, 7.023, 11.586], [2.772, 2.398, 9.356], [9.453, 3.037, 5.494], [3.985, 9.291, 7.884], [4.941, 5.082, 6.514], [0.132, 8.76, 10.872], [10.035, 4.465, 7.743], [1.264, 8.725, 8.473], [8.048, 9.364, 8.008], [1.68, 3.224, 8.541], [7.469, 8.053, 8.808], [6.865, 1.453, 13.341], [3.908, 7.305, 10.103], [1.78, 10.274, 13.504], [6.226, 5.941, 5.998], [8.746, 0.332, 5.878], [5.242, 4.273, 9.384], [4.792, 6.527, 11.273], [8.416, 2.32, 7.652], [9.23, 1.216, 10.494], [4.22, 3.052, 9.399], [5.539, 1.998, 6.428], [4.389, 0.881, 6.157], [8.809, 5.473, 11.62], [8.692, 8.152, 12.604], [7.732, 1.211, 9.881], [3.386, 0.126, 7.199], [2.207, 2.441, 10.894], [0.417, 4.972, 10.156], [2.026, 5.938, 6.362], [10.376, 0.494, 9.536], [3.566, 10.226, 11.324], [6.778, 3.717, 9.334], [6.88, 1.986, 5.505], [7.811, 8.13, 5.74], [4.512, 8.522, 9.186], [0.859, 4.606, 8.658], [9.438, 2.831, 10.713], [1.791, 2.81, 12.429], [1.22, 8.806, 6.851], [9.941, 4.302, 11.271], [4.994, 5.016, 10.772], [9.922, 4.499, 6.114], [8.8, 5.603, 5.719], [1.813, 5.718, 7.963], [5.887, 7.891, 8.667], [9.792, 9.283, 12.159], [0.434, 3.767, 12.472], [5.779, 9.458, 13.17], [4.932, 5.23, 8.118], [3.539, 5.602, 5.896], [2.217, 10.267, 10.424], [4.781, 0.766, 14.943], [0.9, 5.006, 5.598], [4.715, 9.635, 10.366], [0.863, 9.677, 9.757], [8.152, 7.785, 10.238], [9.189, 0.277, 11.835], [4.967, 3.49, 6.204], [1.839, 7.519, 6.109], [1.571, 1.347, 13.134], [8.409, 1.913, 6.081], [7.998, 6.759, 7.956], [3.024, 1.074, 8.442], [5.792, 4.878, 22.837], [6.904, 3.128, 22.546], [7.512, 7.318, 18.095], [9.625, 10.126, 22.349], [7.866, 9.89, 14.822], [7.234, 1.379, 24.36], [8.688, 3.273, 19.412], [4.426, 1.376, 24.312], [9.624, 3.121, 22.345], [3.128, 10.125, 23.935], [2.813, 8.594, 17.247], [1.656, 10.125, 22.543], [6.905, 10.13, 22.547], [9.698, 10.008, 20.119], [0.54, 1.375, 22.826], [3.123, 6.439, 18.772], [0.542, 8.376, 22.828], [1.984, 8.376, 24.358], [1.983, 1.378, 24.352], [8.38, 3.126, 23.933], [0.542, 4.874, 22.827], [0.053, 3.107, 19.971], [2.349, 3.413, 19.695], [0.547, 2.53, 18.085], [5.793, 8.38, 22.835], [7.736, 7.307, 16.13], [9.68, 6.626, 20.247], [5.394, 4.909, 20.562], [4.376, 10.128, 22.352], [1.678, 8.004, 18.892], [7.061, 4.212, 19.003], [8.379, 10.128, 23.935], [7.236, 4.877, 24.363], [0.756, 10.196, 16.516], [9.678, 1.376, 24.305], [4.426, 4.877, 24.311], [1.654, 6.626, 22.545], [5.79, 1.379, 22.836], [8.627, 8.339, 19.548], [3.137, 8.546, 20.219], [3.128, 6.625, 23.937], [3.126, 3.126, 23.936], [4.387, 10.19, 20.231], [9.623, 6.624, 22.345], [4.426, 8.375, 24.308], [2.421, 0.728, 17.211], [1.983, 4.875, 24.357], [8.004, 0.477, 19.462], [5.64, 8.463, 20.68], [8.382, 6.626, 23.936], [7.236, 8.382, 24.362], [0.225, 1.248, 20.687], [4.288, 2.927, 20.223], [0.267, 4.952, 20.747], [4.375, 6.626, 22.352], [9.678, 4.874, 24.302], [4.375, 3.126, 22.353], [1.655, 3.127, 22.54], [9.678, 8.371, 24.304], [4.613, 5.702, 15.381], [1.282, 6.599, 13.761], [2.987, 3.306, 17.097], [0.418, 9.728, 18.483], [6.843, 8.278, 14.584], [2.189, 6.131, 16.037], [6.904, 6.629, 22.552], [3.976, 10.157, 16.382], [4.526, 6.851, 20.184], [0.421, 8.334, 20.703], [7.873, 5.974, 19.687], [5.14, -0.086, 18.205], [7.336, 5.133, 17.29], [0.699, 6.718, 15.343], [0.291, 8.272, 15.941], [8.232, 1.361, 15.074], [3.105, 5.491, 14.052], [2.243, 10.057, 15.044], [7.366, 6.436, 13.774], [4.056, 6.871, 16.874], [5.515, 3.021, 18.716], [0.35, 9.526, 13.364], [5.493, 1.323, 20.791], [5.451, 0.594, 13.33], [0.234, 6.706, 18.588], [5.054, 8.465, 15.822], [3.246, 1.196, 19.572], [6.935, 0.307, 18.128], [7.952, 5.258, 15.297], [10.073, 0.954, 15.702], [7.387, 9.345, 17.537], [4.34, 1.028, 11.984], [2.862, 3.685, 13.278], [5.556, 7.038, 18.362], [2.262, 2.35, 18.144], [9.936, 5.595, 15.5], [8.071, 3.361, 14.868], [2.954, 9.524, 12.666], [7.297, 1.413, 16.899]]}, "run_times": ["melt and quench of 2 cells with the learned potential PET-MAD, 64 runs (170 atoms): 2,926 to 6,431 s each on 4 vCPUs (AMD EPYC, Intel Xeon).", "r²SCAN relaxation, 128 runs (170 atoms): 110 to 1,240 s each on 16 vCPUs (AMD EPYC, Intel Xeon).", "HSE06 single point, 3 runs (170 atoms): 637 to 2,384 s each on 16 vCPUs (AMD EPYC, Intel Xeon)."]}